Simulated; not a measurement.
{"formula": "PdPt2Te2", "space_group": "P-1", "property": "orbital make-up of the electronic states", "method": {"name": "r²SCAN, with Löwdin's projections of the states", "program": "our DFT code", "known_error": "In our tests on 61 crystals, our DFT code and VASP agreed within 0.05 eV on a centre and 1 point on a share nine times in ten, but another choice of orbitals often changes a share by 10 to 60% of itself, and typically moves a centre by 0.1 eV, or by 0.3 for an early metal's d and 0.7 for a metal's p."}, "notes": ["Our DFT code projects the states on free atoms' orbitals, made orthogonal by Löwdin's method, and our own script averages over energy, so counts and shares are approximate.", "A shell's centre is the mean energy of the middle 80% of its filled states, over all its element's atoms, and its marks are the means around their 10% and 90% points. Its count includes its share of the bonds, so a formally empty shell has one too.", "Energies are from the Fermi level, and states are counted down to −12 eV, or −17 for Te 5s and Te 5p. A shell may have gaps between its marks, so its centre is a mean and needn't be a level. Weight in a distant band can pull a mark far out, and the centre too.", "Densities of states are of both spins, and are converged to about 5%, except beside narrow peaks and in dips. Those at the Fermi level are averaged over about 0.1 eV, so beside a steep edge they take in its tail.", "The rest of the states lies in shells that aren't named, such as most elements' outer s, or in no orbital, as between the atoms. Most metals' empty p shells aren't projected on, so their neighbours' counts and shares take in part of that weight.", "These states are calculated without spin–orbit coupling, which would split Pt 5d and Te 5p."], "structure": {"cell": {"a": 5.527, "b": 6.719, "c": 6.821, "alpha": 118.52, "beta": 103.34, "gamma": 101.74}, "sites": [["Pd", "2i", 0.2457, 0.0247, 0.4792], ["Pt", "2i", 0.1405, 0.4714, 0.7282], ["Pt", "2i", 0.381, 0.2764, 0.264], ["Te", "2i", 0.1421, 0.8885, 0.7824], ["Te", "2i", 0.3167, 0.6111, 0.195]], "relaxed_in": "r²SCAN", "starting_structure": "a calculated one from the Alexandria database"}, "values": {"filled_shells": {"Pd 4d": {"electrons_per_atom": 9.3, "centre_eV": -3.34, "lower_mark_eV": -5.5, "upper_mark_eV": -1.6}, "Pt 5d": {"electrons_per_atom": 9.0, "centre_eV": -3.33, "lower_mark_eV": -5.6, "upper_mark_eV": -1.5}, "Te 5s": {"electrons_per_atom": 1.8, "centre_eV": -12.39, "lower_mark_eV": -13.6, "upper_mark_eV": -5.0}, "Te 5p": {"electrons_per_atom": 4.0, "centre_eV": -4.77, "lower_mark_eV": -7.0, "upper_mark_eV": -1.0}}, "states_at_the_fermi_level_per_eV_per_atom": 0.39, "mean_states_per_eV_per_atom_in_ranges_from_the_fermi_level": {"−1.5 to 0 eV": 0.55, "−0.3 to 0 eV": 0.38, "0 to 0.3 eV": 0.4, "0 to 1.5 eV": 0.46}, "shares_at_the_fermi_level_percent": {"Te 5p": 38, "Pt 5d": 33, "Pd 4d": 14, "Te 5s": 5, "the rest": 11}, "states_at_the_fermi_level_per_eV_per_atom_of_its_element": {"Pd 4d": 0.27, "Pt 5d": 0.32, "Te 5s": 0.044, "Te 5p": 0.37}}, "ground_state": {"method": "r²SCAN", "program": "our DFT code", "energy_above_hull_meV_per_atom": 118, "magnetic_order": "none"}, "notes_on_the_results": {"notes": ["Within 1.5 eV of the Fermi level the density of states, per eV and atom and averaged over about 0.1 eV, is highest (0.80) at −1.45 eV. Within 1.5 eV of the Fermi level it is lowest (0.37) at −0.25 eV."]}, "run_times": {"this_property": ["Our DFT code, r²SCAN single point with density of states (10 atoms, 336 k-points, 2,016-point k-mesh for the density of states): 3.0 min on 16 vCPUs (Intel Xeon)."]}}